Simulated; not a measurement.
{"material": "amorphous In₄₇Zn₂₇Zr₁₆Ga₁₀ oxide", "nominal_atomic_percent": {"Ga": 4.09, "In": 19.22, "O": 59.1, "Zn": 11.04, "Zr": 6.54}, "how_its_cells_were_made": "The learned potential PET-MAD-S 1.6 cooled 6 melts of about 100 atoms (starting temperature 3100 to 3600 K) at 69 to 240 K/ps, with its pressure corrected to DFT's, to 45% of their starting temperature, and then to 300 K in a few ps. VASP, in r²SCAN+rVV10 without spin, then relaxed each glass's atoms and volume at 0 K. Springs kept the hot anions from pairing. So fast a quench leaves more disorder than a real glass has, and the composition may really crystallise or unmix.", "cell": "Number 3 of 6. One cell's values scatter about the glass's.", "atoms_in_the_cell": {"Ga": 3, "In": 19, "O": 58, "Zn": 11, "Zr": 7}, "structure": {"method": "A learned potential's quench, last relaxed in r²SCAN+rVV10 by our DFT code.", "cubic_cell_side_angstrom": 10.854, "positions_angstrom": {"Ga": [[2.38, 3.58, 5.91], [5.65, 7.68, 2.27], [1.53, 8.48, 2.87]], "In": [[6.17, 1.98, 0.42], [5.24, 5.56, 5.55], [0.21, 7.05, 8.67], [10.37, 1.6, 5.9], [1.09, 2.76, 2.93], [3.84, 0.19, 2.19], [5.38, 5.85, 10.04], [1.3, 9.28, 6.39], [8.95, 4.7, 0.26], [9.17, 6.99, 3.22], [9.02, 9.14, 6.03], [9.87, 10.7, 3.24], [3.36, 3.21, 0.89], [7.9, 7.53, 9.05], [4.18, 8.75, 4.68], [6.52, 10.68, 3.93], [4.87, 2.81, 8.31], [8.77, 5.59, 6.09], [6.67, 4.87, 2.75]], "O": [[2.01, 4.41, 1.97], [4.75, 4.12, 2.43], [9.03, 8.78, 10.31], [9.1, 0.74, 9.72], [8.27, 9.6, 4.07], [6.28, 10.78, 10.82], [0.64, 5.28, 9.87], [7.54, 3.48, 1.38], [7.44, 5.81, 10.22], [0.93, 2.89, 5.0], [5.05, 0.56, 8.02], [8.93, 0.5, 1.48], [8.65, 4.95, 3.84], [0.56, 0.88, 2.23], [7.26, 6.86, 2.33], [3.4, 4.65, 4.79], [10.56, 8.67, 2.57], [5.8, 7.84, 9.01], [3.1, 2.12, 2.83], [8.65, 3.6, 6.71], [8.5, 0.87, 6.92], [0.99, 7.98, 10.38], [4.74, 6.84, 3.7], [3.92, 1.23, 0.27], [3.84, 2.45, 6.08], [4.23, 7.32, 6.4], [2.6, 9.47, 1.72], [4.74, 7.14, 0.79], [3.31, 6.43, 9.63], [5.73, 1.38, 2.57], [10.71, 10.46, 5.27], [6.82, 2.51, 9.17], [4.86, 3.79, 10.4], [9.27, 6.3, 8.05], [9.07, 1.78, 4.22], [1.46, 2.48, 10.75], [0.76, 0.06, 10.18], [6.21, 3.92, 4.62], [0.0, 2.2, 7.81], [1.85, 4.57, 7.37], [1.68, 7.4, 7.28], [2.09, 6.96, 1.95], [9.7, 7.29, 5.2], [3.5, 9.6, 9.92], [5.31, 9.39, 2.75], [9.78, 3.21, 9.9], [7.67, 9.16, 7.6], [5.83, 9.54, 5.7], [2.32, 10.7, 7.49], [2.85, 2.42, 8.67], [3.88, 0.09, 4.43], [4.83, 4.84, 7.64], [2.11, 8.53, 4.59], [6.19, 1.39, 5.28], [10.3, 3.31, 1.62], [6.94, 6.53, 6.12], [9.93, 6.25, 1.32], [10.47, 8.99, 7.65]], "Zn": [[6.06, 8.06, 6.98], [6.66, 0.08, 6.98], [3.82, 0.48, 6.38], [8.93, 3.17, 2.93], [10.32, 8.13, 0.7], [7.62, 2.64, 5.4], [0.92, 5.61, 0.95], [3.3, 5.57, 2.98], [5.38, 9.83, 9.42], [10.18, 10.11, 9.1], [8.05, 10.31, 0.12]], "Zr": [[2.56, 0.54, 9.5], [1.01, 3.47, 9.0], [2.92, 8.03, 0.17], [4.7, 2.53, 4.11], [3.17, 6.17, 7.69], [10.45, 1.49, 0.42], [8.65, 2.28, 8.41]]}}, "density": {"method": "The volume that VASP's r²SCAN+rVV10 gave after the learned potential's quench.", "known_error": "It was 4% from the measured density (root mean square) in 45 oxide glasses and dense films.", "g_per_cm3": 6.07}, "thermal_conductivity": {"method": "Calculated by the harmonic theory of Allen and Feldman, in r²SCAN+rVV10 without spin, by our plane-wave PAW DFT code. That relaxed the cell's atoms again at its volume, to 0.003 eV/Å, and found its force constants by perturbation theory, at 500 eV and Γ. They were interpolated to 4×4×4 wavevectors, with the long-ranged forces of the Born charges. A mode's diffusivity sums its couplings to the others by the heat flux, and we gave that sum's delta function a Gaussian's standard deviation of 1 meV, which is four spacings of the lower half of the modes. The modes have Bose–Einstein statistics, and the structure is frozen at every temperature. Anharmonicity, the long free paths of sound waves, any electrons' heat and a film's interfaces are left out.", "known_error": "It usually reads low, and it failed its check on films. For about 55 bulk oxide glasses at room temperature, it gave a median 0.8 of the measured value, and 0.65 to 1.1 for eight in ten. About a quarter of those were measured as diffusivities, which we multiplied by our own heat capacities. For 19 oxide and nitride films the median was 0.8 too, but that range was 0.5 to 1.6, and it predicted the changes between one laboratory's films no better than assuming none. In–Zn and In–Ga–Zn oxides read 0.45 to 0.75, and no oxide of Hf or Zr could be checked. Other temperatures are nearly unchecked, and the cold values can be much lower still, as Si₃N₄'s was at 100 K.", "at_300_k_w_per_m_k": 0.806, "along_x_y_and_z_at_300_k_w_per_m_k": [0.792, 0.78, 0.846], "by_temperature_w_per_m_k": {"100 K": 0.452, "150 K": 0.596, "200 K": 0.694, "250 K": 0.761, "300 K": 0.806, "400 K": 0.861, "500 K": 0.89, "600 K": 0.907}}, "dielectric_response": {"method": "Perturbation theory in r²SCAN+rVV10 by our DFT code, on a shifted 2×2×2 mesh, with the ions' part from the harmonic modes at Γ. One soft mode can dominate that part in a cell.", "known_error": "These weren't themselves checked against measurements. In 356 oxide cells both constants were a median 2% above those of a method in VASP, whose static constant erred by about 25% against measured oxides. That one was 1.6 to 1.8 times too high for five of nine films with much La or Zr, and only 0.4 to 0.6 of the four highest measured constants, those of Nb₂O₅, SrTa₂O₆, LaLuO₃ and a bismuth borate.", "electronic_dielectric_constant": 4.31, "static_dielectric_constant": 16.6, "mean_born_charges_e": {"Ga": 2.85, "In": 3.29, "O": -2.22, "Zn": 2.13, "Zr": 4.91}}, "notes_on_the_results": {"remarks": ["2 of the 6 melts showed Bragg peaks at first, and ended amorphous only when cooled again, faster."]}, "run_times": ["r²SCAN+rVV10 relaxation, perturbation theory with a field and Allen–Feldman sums in our DFT code (98 atoms): 567 s on 16 vCPUs (AMD EPYC)."]}